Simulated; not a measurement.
{"formula": "Ag2F3", "space_group": "C2/c", "property": "altermagnetism and spin splitting", "method": {"name": "r²SCAN", "program": "dft", "known_error": "Its classing of a given order agreed with a second analysis for all 137 antiferromagnets in our tests, so it is as sure as the calculated order and structure."}, "notes": ["These values belong to the calculated collinear order, which may well not be the real one, and another order would have others.", "The remaining notes are on the crystal's structure and ground state.", "r²SCAN can choose the wrong magnetic order, or give one to a crystal that really has none."], "caution": "The crystal's structure or ground state is in some doubt; see the notes after the results.", "structure": {"cell": {"a": 9.516, "b": 6.348, "c": 5.75, "beta": 122.71}, "sites": [["Ag", "4c", 0.25, 0.25, 0], ["Ag", "4e", 0, 0.2432, 0.25], ["F", "4e", 0, 0.864, 0.25], ["F", "8f", 0.2056, 0.4061, 0.6472]], "relaxed_in": "r²SCAN", "starting_structure": "a calculated one from the Open Quantum Materials Database"}, "values": {"is_altermagnet": false, "largest_spin_moment_within_a_sphere_μB": 0.48}, "ground_state": {"method": "r²SCAN", "program": "dft", "energy_above_hull_meV_per_atom": 18, "magnetic_order": "antiferromagnetic", "kind_of_order_is_decided_in_this_method": false}, "notes_on_the_results": {"notes": ["In the calculated order, spins are opposed in all of the Ag1–Ag1 pairs at 4.01 Å and in none at 4.28 Å. An element's sites are numbered as they come in the structure. The real crystal's pattern can be another.", "It isn't an altermagnet, since a translation takes one spin's atoms to the other's, which makes the two spins' bands the same at every k-point. None of the orders that were searched is one.", "The remaining notes are on the crystal's structure and ground state.", "The crystal's relaxation began in space group R-3c with 10 atoms in the primitive cell, and didn't keep that symmetry.", "The magnetic order is undecided, since the states that were compared may fill their orbitals differently.", "Against the structure on which the magnetic orders were first compared, the lowest one's relaxation strains the crystal by up to 4.6% and shifts atoms by up to 0.24 Å.", "Without a U, the gap in r²SCAN of a compound with moments on an open d shell can be several times too narrow."]}}